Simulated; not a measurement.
{"subject": "Segregation of F to the coincidence interface of Ir(111) with N-terminated WC-type TaN(0001)", "series": ["Guests at the coincidence interface of Ir(111) with N-terminated WC-type TaN(0001), in which the guest changes", "F at the interfaces of Ir (fcc), in which the other material or the faces that meet changes"], "method": "Plane-wave PAW r²SCAN, at a cutoff of 570 eV, with no spin–orbit coupling, zero-point energy or entropy. The periodic cell has 184 sites and one guest for every 1.02 nm² of the interface, 10.9 Å from its images. Its size is fixed, and its second interface, whose atoms are held, is 12.8 Å away across the Ir. The learned potential PET-MAD proposed forms at the interface from 106 starts. r²SCAN relaxed 7 of those forms, mostly the likeliest to be lowest. The perfect crystal, in a cell of 108 sites, was searched likewise. The starts had the guest both on sites and in holes, and an atom that it replaces goes to the perfect crystal. A guest beside a vacancy wasn't tried, and a large one may lie lower there. Nor was it tried on the sites of the TaN or inside that, where it may lie lower. Relaxations ran to 0.015 eV/Å, looser than the program's default, on 4 k-points with a Gaussian smearing of 0.25 eV. Each energy is a single point on 25 k-points, at a smearing of 0.15 eV, with a search for lower electronic states, extrapolated to no smearing. In those the program solves a few k-points and interpolates to the rest, which isn't its default, and the search's trials take a coarser mesh. The other cells' meshes are about as dense. The other methods are such single points on r²SCAN's lowest structures, scaled to their own volume of Ir: PBEsol (510 eV, lengths × 0.9959) and RPBE (510 eV, lengths × 1.011). Neighbours are an element's atoms up to 1.25 times as far as its nearest. A segregation energy is a form's energy less that of the guest's lowest form in the perfect crystal, so a negative one means that the interface binds it. Whether the guest would dissolve or precipitate isn't tested.", "known_errors": "In our tests on 6 cases at interfaces, twice the area moved the lowest segregation energy by 0.04 eV on average (8% of the mean size, and at most 0.11 eV), and the change in the work of separation by 0.07 eV on average (8% of the mean size, and at most 0.18 eV). Harder searches on other potentials found a form over 0.05 eV lower, in the bulk or at the interface, in none of 20 random cases, and on the faces in 4 of 20. None of those tests had a compound wire or SiO2. ", "lab_check": "Too few measurements could be compared to pass or fail our segregation energies at interfaces. Against the only one, a loosely measured enthalpy at Al's interface with Al₂O₃, r²SCAN bound the guest too weakly, by 57% of the measured size.", "clean_interface": {"method": "r²SCAN", "surface_cells_of_wire_and_partner": [16, 13], "angle_between_their_shortest_lattice_vectors_deg": 13.9, "wire_strain_percent": 0, "partner_principal_strains_percent": [2.7, 2.7], "wire_thickness_A": 12.8, "partner_thickness_A": 10.0, "wire_atoms_in_a_full_layer": 16, "wire_atoms_added_at_the_interface": -3, "wires_outer_layers": [{"atoms": 13, "spacing_from_the_partners_first_layer_A": 1.84}], "pairs_across_the_interface": {"Ir-N": {"shortest_A": 1.97, "within_2.54_A": {"pairs_per_nm2": 12.7, "mean_A": 1.99}}, "Ir-Ta": {"shortest_A": 3.02, "within_3.73_A": {"pairs_per_nm2": 28.3, "mean_A": 3.42}}}, "work_of_separation_J_m2": 2.95, "parted_face": "The faces keep the interface's own arrangement or number of atoms, so they aren't both perfect.", "work_of_adhesion_against_a_perfect_face_J_m2": 2.29, "work_of_parting_one_layer_within_the_wire_J_m2": 4.73, "found_by": "learned potentials' searches over translations and the number of the wire's atoms, with the lowest forms relaxed in r²SCAN. The orientation and termination were chosen, and the interface was kept sharp."}, "in_the_perfect_crystal": [{"form": "in place of Ir", "r²SCAN": {"site_without_the_guest": {"neighbours": "12 Ir at a mean 2.72 Å", "Voronoi_volume_A3": 14.2}, "guest_off_that_site_A": 0.55, "guest_to_neighbours_A": {"Ir": [2.35, 2.35, 2.35, 2.79, 2.79, 2.79, 2.79, 2.79, 2.79]}, "guest_Voronoi_volume_A3": 14.2, "largest_move_of_the_host_A": 0.06, "guest_Bader_charge_e": -0.66}}], "at_the_interface": [{"form": "in place of Ir, 1.2 Å from the plane (the roomiest site)", "such_places_per_nm2": 0.98, "r²SCAN": {"site_without_the_guest": {"neighbours": "1 N at a mean 2.02 Å and 6 Ir at a mean 2.71 Å", "Voronoi_volume_A3": 15.9}, "guest_off_that_site_A": 1.26, "guest_to_neighbours_A": {"Ir": [1.95], "N": [2.26]}, "guest_Voronoi_volume_A3": 19.7, "largest_move_of_the_host_A": 0.24, "guest_Bader_charge_e": -0.62, "segregation_energy_eV": -3.33}}, {"form": "interstitial, 0.9 Å from the plane", "such_places_per_nm2": 0.98, "r²SCAN": {"nearest_site_of_the_clean_cell_A": 2.05, "guest_to_neighbours_A": {"Ir": [2.02, 2.49], "N": [2.35, 2.5]}, "guest_Voronoi_volume_A3": 15.4, "largest_move_of_the_host_A": 0.14, "guest_Bader_charge_e": -0.66, "segregation_energy_eV": -3.03}}, {"form": "interstitial, 1.1 Å from the plane", "such_places_per_nm2": 0.98, "r²SCAN": {"nearest_site_of_the_clean_cell_A": 1.95, "guest_to_neighbours_A": {"Ir": [2.15, 2.23, 2.41], "N": [2.44, 2.65]}, "guest_Voronoi_volume_A3": 15.8, "largest_move_of_the_host_A": 1.93, "guest_Bader_charge_e": -0.66, "segregation_energy_eV": -2.9}}, {"form": "near a site of Ir, whose atom it has pushed into a hole, 1.1 Å from the plane", "such_places_per_nm2": 0.98, "r²SCAN": {"site_without_the_guest": {"neighbours": "1 N at a mean 2.00 Å and 7 Ir at a mean 2.72 Å", "Voronoi_volume_A3": 15.0}, "guest_to_the_pushed_atom_A": 5.14, "guest_off_that_site_A": 1.18, "guest_to_neighbours_A": {"Ir": [2.07, 2.09], "N": [2.41, 2.74]}, "guest_Voronoi_volume_A3": 15.8, "largest_move_of_the_host_but_for_the_pushed_atom_A": 0.6, "guest_Bader_charge_e": -0.64, "segregation_energy_eV": -2.81}}, {"form": "in place of Ir, 1.1 Å from the plane", "such_places_per_nm2": 0.98, "r²SCAN": {"site_without_the_guest": {"neighbours": "1 N at a mean 2.00 Å and 7 Ir at a mean 2.72 Å", "Voronoi_volume_A3": 15.0}, "guest_off_that_site_A": 1.17, "guest_to_neighbours_A": {"Ir": [2.08, 2.08], "N": [2.4, 2.78]}, "guest_Voronoi_volume_A3": 16.5, "largest_move_of_the_host_A": 0.22, "guest_Bader_charge_e": -0.62, "segregation_energy_eV": -2.74}}, {"form": "near a site of Ir, whose atom it has pushed into a hole, 1.1 Å from the plane", "such_places_per_nm2": 0.98, "r²SCAN": {"site_without_the_guest": {"neighbours": "1 N at a mean 1.99 Å and 7 Ir at a mean 2.71 Å", "Voronoi_volume_A3": 15.2}, "guest_to_the_pushed_atom_A": 3.14, "guest_off_that_site_A": 1.44, "guest_to_neighbours_A": {"Ir": [2.12, 2.16, 2.48], "N": [2.51, 2.62, 3.0]}, "guest_Voronoi_volume_A3": 15.3, "largest_move_of_the_host_but_for_the_pushed_atom_A": 0.13, "guest_Bader_charge_e": -0.65, "segregation_energy_eV": -2.64}}, {"form": "in place of Ir, 0.8 Å from the plane (the tightest site)", "such_places_per_nm2": 0.98, "r²SCAN": {"site_without_the_guest": {"neighbours": "1 N at a mean 1.98 Å and 9 Ir at a mean 2.71 Å", "Voronoi_volume_A3": 13.3}, "guest_off_that_site_A": 0.88, "guest_to_neighbours_A": {"Ir": [2.11, 2.16], "N": [2.22, 2.6]}, "guest_Voronoi_volume_A3": 13.5, "largest_move_of_the_host_A": 0.14, "guest_Bader_charge_e": -0.63, "segregation_energy_eV": -0.89}}], "lowest_form": {"segregation_energy_eV": {"r²SCAN": -3.33, "PBEsol": -3.27, "RPBE": -3.43}, "agreement": "The methods agree on the sign. In r²SCAN, PBEsol and RPBE the interface binds the guest. They span 0.16 eV, or 5% of the largest."}, "cohesion": {"method": "The cell is parted between its two materials by 13 Å of vacuum, with a dipole correction, and relaxed. The change in the work of separation is the guest's energy on the faces less that in its lowest form at the interface (Rice and Wang's measure), so a positive one strengthens it and a negative one embrittles it. This is ideal brittle parting, with no plasticity, and it matters only as far as the guest gathers there. r²SCAN relaxed 10 forms on the faces, all but one from the potential. Some places that would also draw an added Ir atom out of the perfect crystal aren't counted for an added guest. The two materials stay joined at the cell's second interface.", "lab_check": "This sort missed its lab check, of the sign of a guest's effect on adhesion. With the guest in the lowest form that counted on either face, r²SCAN (in some cases r²SCAN+rVV10) had the right sign in 12 of 13 cases where it lowers a measured adhesion, and in 6 of 11 where it raises one (3 of 11 before we found values on oxides' faces unsound, and stopped counting them). With the guest kept on the wire's face those were 9 of 13 and 9 of 11. Most of the measurements are loose, and a bare face can be far more reactive than a real one.", "doubts": ["Some of these results are doubtful; see the notes after them."], "with_the_guest_on_the_face_of_the_wire": {"form": "added, 1.6 Å beyond the outermost plane of the face of Ir", "r²SCAN": {"guest_to_neighbours_A": {"Ir": [2.11, 2.13]}, "largest_move_of_the_host_A": 0.06, "guest_Bader_charge_e": -0.62, "change_in_work_function_eV": 0.19, "segregation_energy_eV": -5.01}, "change_in_work_of_separation_eV_per_guest": {"r²SCAN": -1.68, "PBEsol": -1.89, "RPBE": -1.47}, "at_this_coverage": {"r²SCAN": {"J_m2": -0.26, "percent_of_the_clean_work": -8.9}}, "agreement": "The methods agree on the sign. In r²SCAN, PBEsol and RPBE it lowers the work of this parting, which isn't the easiest. They span 0.42 eV, or 22% of the largest."}, "with_the_guest_on_the_face_of_the_other_material": {"form": "added, on an atom of Ta that has come out through the N layer of the face of TaN", "r²SCAN": {"guest_to_neighbours_A": {"Ta": [1.86]}, "largest_move_of_the_host_A": 0.1, "guest_Bader_charge_e": -0.65, "change_in_work_function_eV": 0.82, "segregation_energy_eV": -7.53}, "change_in_work_of_separation_eV_per_guest": {"r²SCAN": -4.2, "PBEsol": -4.27, "RPBE": -4.02}, "at_this_coverage": {"r²SCAN": {"J_m2": -0.66, "percent_of_the_clean_work": -22.3}}, "agreement": "The methods agree on the sign. In r²SCAN, PBEsol and RPBE it lowers the work of separation of the interface. They span 0.25 eV, or 6% of the largest."}, "notes_on_the_results": {"doubts": ["Relaxed again without the guest, the host of the form on the TaN ends in another form, 0.45 eV below the clean parted cell in r²SCAN. The guest's energies there count from that host, whose final single point has forces of up to 0.56 eV/Å. If it takes that form only once the guest has gone, they're too high by as much.", "In r²SCAN, on the faces, the cell without the guest is magnetic, which may be an artefact.", "So its faces are metastable, and the value of a guest that disturbs them is unsure by up to about 0.5 eV."]}}, "structure": {"about": "The lowest form at the interface, relaxed in r²SCAN, in Å, from the guest outwards. The interface is normal to z.", "cell": [[10.875, 0.0, 0.0], [-5.437, 9.418, 0.0], [-0.442, 0.39, 22.833]], "atoms": "F 0.00 0.00 0.00; Ir -0.01 0.01 -1.95; N -0.07 -0.07 2.26; Ir 2.84 1.40 0.27; Ir -2.69 1.75 0.26; Ir -0.24 -3.20 0.27; Ir 1.37 2.30 -1.83; Ir 1.29 -2.35 -1.85; Ir -2.69 0.04 -1.85; Ir 2.71 -0.05 -1.86; Ir -1.34 2.38 -1.86; Ir -1.41 -2.34 -1.86; N 2.83 0.76 2.14; Ta 1.15 1.14 3.27; N 0.80 2.87 2.10; N -2.22 2.04 2.15; Ta -1.72 0.38 3.26; Ta 0.37 -1.72 3.26; N 2.05 -2.28 2.11; N -0.79 -3.00 2.15; N -3.03 -0.78 2.10; Ir 1.30 3.69 0.35; Ir 2.52 -3.03 0.32; Ir -3.91 -0.73 0.32; Ir -1.35 4.14 0.30; Ir 1.35 0.79 -4.08; Ir 4.25 -0.97 0.30; Ir -0.02 -1.56 -4.08; Ir -1.36 0.80 -4.08; Ir -2.98 -3.25 0.31; Ta 3.27 -1.01 3.25; Ta -0.91 3.29 3.25; Ta -2.56 -2.49 3.25; N -0.07 -0.08 4.83; Ir 4.05 -2.38 -1.86; Ir 4.08 2.31 -1.91; Ir -0.06 -4.71 -1.91; Ir -4.07 2.38 -1.91; Ir 2.70 -1.57 -4.08; Ir 0.01 3.14 -4.07; Ir -2.73 -1.55 -4.08; N 4.92 -1.53 2.09; N 0.75 2.83 4.76; Ir -5.37 1.54 0.25; N 2.85 0.66 4.77; Ta 2.01 4.07 3.28; Ta 4.11 1.87 3.33; N 2.03 -2.24 4.75; N -2.16 2.10 4.77; N -2.99 -0.82 4.75; Ta 2.48 -3.94 3.27; Ta -3.83 2.59 3.33; N -0.91 -2.98 4.78; Ta -4.69 -0.34 3.26; Ir 2.71 -4.68 -1.88; Ir -4.14 3.98 0.25; N -5.12 1.41 2.21; Ir 5.45 -0.04 -1.88; Ir 1.35 -3.91 -4.09; Ir 2.71 3.13 -4.09; Ir -4.07 0.79 -4.10; Ir -1.37 -3.92 -4.10; Ir 4.07 0.78 -4.11; Ir -2.72 3.15 -4.10; N -4.23 4.24 2.21; Ta 1.18 1.13 6.18; Ta -1.75 0.40 6.16; N 4.15 -4.43 2.09; Ta 0.34 -1.77 6.17; Ir -1.37 -0.75 -6.30; Ir 0.01 1.59 -6.30; Ir 1.37 -0.78 -6.30; Ir 4.08 -3.92 -4.08; Ir 5.43 -1.57 -4.09; N 4.94 -1.52 4.74; Ir 0.00 -3.11 -6.31; Ta 3.27 -1.04 6.15; Ta -0.91 3.30 6.16; Ta 5.37 -3.21 3.26; Ir 2.72 1.57 -6.32; Ir -2.71 1.59 -6.33; Ta -2.59 -2.50 6.15; N -5.10 1.37 4.79; Ir 6.77 -2.34 -1.86; Ir 5.45 -4.71 -1.85; Ir -5.44 3.14 -4.12; Ir -2.72 -3.12 -6.32; Ir 4.07 -0.79 -6.32; Ir -1.34 3.93 -6.33; Ir -4.09 -0.77 -6.32; Ir 1.36 3.94 -6.32; Ir 2.73 -3.14 -6.32; N -0.08 -0.09 7.58; Ta 2.01 4.02 6.18; Ta 4.10 1.85 6.19; N 4.11 -4.42 4.75; N -4.25 4.27 4.80; Ta 2.43 -3.94 6.17; Ta -3.83 2.58 6.18; Ta -4.68 -0.33 6.15; Ir -6.87 3.84 0.26; N 2.83 0.65 7.58; N 2.00 -2.25 7.56; N -2.15 2.09 7.56; N 0.75 2.82 7.60; N -3.00 -0.82 7.53; N -0.92 -3.00 7.57; N 7.05 -3.66 2.08; N -7.14 3.59 2.21; Ta -5.92 4.76 3.34; Ir -4.07 3.94 -6.29; Ir -5.45 1.57 -6.30; Ir -0.01 0.05 -8.53; Ta 5.36 -3.22 6.14; Ir 6.79 -3.91 -4.08; Ir 5.45 -3.14 -6.32; Ir 1.37 -2.32 -8.50; Ir -1.35 -2.28 -8.52; Ir 1.38 2.38 -8.52; Ir 2.72 -0.02 -8.54; Ir -2.73 0.05 -8.54; Ir -1.37 2.38 -8.56; N 4.93 -1.53 7.53; Ta -1.75 0.35 9.03; N -5.09 1.37 7.56; Ta 1.16 1.12 9.09; Ta 0.32 -1.81 9.05; N 7.04 -3.70 4.75; N -7.19 3.55 4.80; Ir 8.11 -4.72 -1.88; Ta 3.25 -1.03 9.03; N 4.10 -4.42 7.56; N -4.25 4.26 7.58; Ir 0.00 -4.68 -8.49; Ta -0.93 3.31 9.06; Ta -2.61 -2.54 9.02; Ir 4.08 2.36 -8.52; Ir -4.12 2.37 -8.52; Ir 4.10 -2.38 -8.54; Ta -5.93 4.75 6.20; Ir -6.81 3.95 -6.30; Ir 2.74 -4.72 -8.50; Ir 5.42 0.00 -8.54; Ta 2.00 4.00 9.08; Ta -3.81 2.57 9.04; Ta 4.13 1.86 9.07; Ta 2.41 -3.93 9.04; Ta -4.68 -0.33 9.00; N -0.12 -0.19 10.21; N -2.13 1.99 10.17; N -3.04 -0.88 10.14; N 2.90 0.68 10.20; N 2.01 -2.17 10.21; N 0.68 2.85 10.27; N -1.04 -3.07 10.21; Ir 1.37 0.83 -10.65; Ir 0.05 -1.41 -10.79; Ir -1.43 0.94 -10.77; Ta 5.33 -3.22 9.01; N 7.02 -3.73 7.55; N -7.18 3.53 7.61; Ir -2.69 -1.47 -10.71; Ir 6.82 -2.33 -8.55; Ir 5.48 -4.71 -8.55; Ir 2.75 -1.71 -10.76; Ir 0.13 3.13 -10.84; Ir 1.38 -3.89 -10.57; N 4.94 -1.47 10.14; N -4.98 1.32 10.16; Ir -1.24 -3.76 -10.70; Ir 2.78 3.15 -10.70; Ir -4.17 0.83 -10.70; Ir 4.00 0.71 -10.78; Ir -2.88 3.21 -10.71; N 4.06 -4.30 10.20; Ta -5.91 4.71 9.08; N -4.14 4.21 10.25; Ir 5.45 -1.62 -10.71; Ir 4.17 -4.05 -10.72; Ir -5.53 3.19 -10.73; Ir 8.19 -4.66 -8.53; N 6.93 -3.69 10.16; N -7.15 3.53 10.31; Ir 6.93 -3.91 -10.73"}, "run_times": ["relaxations with the learned potential PET-MAD, which propose the guest's sites, 4 runs (108 to 184 atoms): 100 to 978 s each on 16 vCPUs (AMD EPYC, Intel Xeon).", "r²SCAN relaxation, 5 runs (108 to 109 atoms): 135 to 604 s each on 8 vCPUs (AMD EPYC).", "r²SCAN single point, with a search for lower electronic states, in the DFT code, 9 runs (108 to 185 atoms): 302 to 3,473 s each on 16 vCPUs (AMD EPYC, Intel Xeon).", "r²SCAN single point, with a search for lower electronic states, in the DFT code, 5 runs (108 to 185 atoms): 50 to 477 s each on one H100.", "PBEsol stresses of the perfect crystal, for its lattice, in the DFT code (1 atoms): 5 s on 16 vCPUs (AMD EPYC).", "PBEsol single point, with a search for lower electronic states, in the DFT code, 4 runs (108 to 184 atoms): 22 to 51 s each on one H200.", "RPBE stresses of the perfect crystal, for its lattice, in the DFT code (1 atoms): 5 s on 16 vCPUs (AMD EPYC).", "RPBE single point, with a search for lower electronic states, in the DFT code, 3 runs (108 to 184 atoms): 25 to 57 s each on one H200.", "RPBE single point, with a search for lower electronic states, in the DFT code, 6 runs (108 to 185 atoms): 30 to 82 s each on one H100.", "r²SCAN relaxation, 9 runs (184 to 185 atoms): 412 to 1,106 s each on 16 vCPUs (AMD EPYC, Intel Xeon).", "r²SCAN relaxation, 18 runs (184 to 185 atoms): 16 to 62 s each on one H100.", "PBEsol single point, with a search for lower electronic states, in the DFT code, 5 runs (184 to 185 atoms): 48 to 77 s each on one H100.", "r²SCAN relaxation (184 atoms): 28 s on one H200.", "r²SCAN single point, with a search for lower electronic states, in the DFT code (184 atoms): 321 s on one H200."]}